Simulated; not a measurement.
{"formula": "MgGa2Te4", "space_group": "I-4", "property": "dielectric response", "method": {"name": "r²SCAN perturbation theory for the field, and r²SCAN+rVV10 finite displacements for the vibrations, at 0 K", "program": "dft", "known_error": "In our tests against measurements, in r²SCAN, electronic permittivities of main-group and closed-shell compounds were typically 4% too high (65 crystals), and static ones under 20 were 4% off (85, mostly measured at room temperature)."}, "notes": ["The indices and the reflectance, at normal incidence, hold well below the gap and above the vibrations, and the polarisability is by Clausius and Mossotti's relation. A single permittivity is a mean over directions, and the single index and the reflectance follow from the mean electronic permittivity. The principal indices are listed lowest first, and the birefringence is their spread.", "Tensors have x along a and y in the plane of a and b, and a Born tensor is that of the atom at its site's listed position, with a row for each direction of the field. An element's sites are numbered in the structure's order.", "The listed frequencies are harmonic, at Γ and transverse, with each degenerate set given once. Stability away from Γ wasn't calculated.", "The static permittivity is for a cell that keeps its shape, so it leaves out any part from a piezoelectric strain.", "The values leave out spin–orbit coupling.", "The remaining notes are on the crystal's structure and ground state.", "The gap in r²SCAN+rVV10 is typically 20 to 30% too narrow, by our tests.", "With spin–orbit coupling a gap in r²SCAN+rVV10 is usually too narrow, so it needn't be nearer the real one than the gap without."], "structure": {"cell": {"a": 6.17, "c": 11.737}, "sites": [["Mg", "2a", 0, 0, 0], ["Ga", "2b", 0, 0, 0.5], ["Ga", "2c", 0, 0.5, 0.25], ["Te", "8g", 0.2274, 0.2487, 0.6369]], "relaxed_in": "r²SCAN+rVV10", "starting_structure": "a calculated one, made by putting other elements into a structure from the Materials Project or the Crystallography Open Database and relaxing it with the learned potential PET-OMat"}, "values": {"static_permittivity": 10.3, "electronic_permittivity": 7.73, "ionic_permittivity": 2.52, "refractive_index": 2.78, "principal_refractive_indices": [2.757, 2.757, 2.829], "birefringence": 0.072, "reflectance_below_the_gap": 0.222, "electronic_polarisability_Å3_per_formula_unit": 36.9, "static_permittivity_tensor": [[10.0, 0, 0], [0, 10.0, 0], [0, 0, 10.7]], "electronic_permittivity_tensor": [[7.6, 0, 0], [0, 7.6, 0], [0, 0, 8.0]], "born_charges_e": [{"site": "Mg", "mean": 2.01, "tensor": [[2.13, -0.39, 0], [0.39, 2.13, 0], [0, 0, 1.78]]}, {"site": "Ga1", "mean": 2.5, "tensor": [[2.38, 0.6, 0], [-0.6, 2.38, 0], [0, 0, 2.75]]}, {"site": "Ga2", "mean": 2.51, "tensor": [[2.45, -0.47, 0], [0.47, 2.45, 0], [0, 0, 2.62]]}, {"site": "Te", "mean": -1.76, "tensor": [[-1.96, -0.22, -0.39], [-0.35, -1.52, 0.42], [-0.37, 0.39, -1.79]]}], "infrared_active_frequencies_cm-1": [59, 78, 80, 92, 178, 194, 208, 212, 244, 260], "permittivity_that_each_adds": [0.14, 0.06, 0.09, 0.09, 0.44, 0.45, 0.39, 0.08, 0.58, 0.21], "other_optical_frequencies_cm-1": [99, 128, 141], "highest_polar_longitudinal_frequency_cm-1": 272}, "ground_state": {"method": "r²SCAN+rVV10", "program": "dft", "energy_above_hull_meV_per_atom": 0, "magnetic_order": "none"}, "notes_on_the_results": {"notes": ["Of the 2.52 that the ions add to the mean permittivity, 0.58 comes from the vibration at 244 cm⁻¹ (kinetic energy 88% Mg and 11% Te), 0.45 from that at 194 cm⁻¹ (63% Ga and 36% Te) and 0.44 from that at 178 cm⁻¹ (62% Ga and 38% Te). The lowest vibration that adds 0.1 or more is at 59 cm⁻¹ (82% Te and 12% Ga), and adds 0.14. The polar vibrations' mean frequency, weighted by what each adds and taken over inverse squares, is 143 cm⁻¹.", "The lowest optical vibration's kinetic energy is 82% Te and 12% Ga, and the highest one's 82% Mg and 11% Te."]}, "run_times": {"this_property": ["r²SCAN+rVV10 finite-difference Γ-point phonons with their ground state (7 atoms, 75 k-points): 3.0 min on 4 vCPUs (Intel Xeon Platinum 8488C).", "r²SCAN DFPT permittivity and Born charges with their ground state (7 atoms, 75 k-points, further k-points of its own for the field's response): 35 s on 4 vCPUs (AMD EPYC 9R45).", "Together these used 14 vCPU-minutes."]}}